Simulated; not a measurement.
{"formula": "PdAuSn4", "space_group": "P2_1/c", "property": "relaxed structure and formation energy", "method": {"name": "r²SCAN", "program": "dft", "known_error": "On alloys and other crystals with few anions or none in our tests, it missed measured formation enthalpies by 0.05 eV per atom and volumes by 1.5% on average. Its competing phases and elements may have used any of our builds. Put on one zero, their energies agreed within 0.13 meV per atom in nine of ten, but about one magnetic run in fifty ended in another state."}, "notes": ["The values with spin–orbit coupling rest on a further run, with no atom moved. All the others leave it out.", "The hull is built from a list of measured and predicted phases of these elements, in the same method. Most of those were relaxed by a learned potential and then loosely by DFT, which in a few left the potential's cell as it was.", "In our tests the cohesive energies of 22 transition metals missed by 0.4 eV per atom on average, and a compound carries its elements' errors in proportion.", "The states at the Fermi level are averaged over about 0.1 eV.", "A label such as Sn1 counts that element's sites, in the structure's order.", "The formation energy is relative to fcc Pd (ferromagnetic in r²SCAN, unlike the real metal; the moments lower that metal by about 10 meV per Pd atom), fcc Au and grey Sn.", "r²SCAN puts grey tin, the reference for Sn, about 0.1 eV per atom too far below white tin, the metal (against the real difference in Mehl et al., arXiv:2010.07168). So a metal's formation energy can be about 0.1 eV too high for each Sn atom, as our fit to measured intermetallics also finds, with a wide scatter. That changes its energy above the hull only where elemental Sn is a competing phase."], "caution": "Some of these results are doubtful; see the notes after them.", "values": {"formation_energy_eV_per_atom": -0.154, "energy_above_hull_meV_per_atom": 66, "cohesive_energy_eV_per_atom": 3.58, "band_gap_eV": 0.0, "states_at_fermi_level_per_eV_per_atom": 0.4, "unenhanced_sommerfeld_coefficient_mJ_per_K2_per_mol_of_atoms": 0.94, "density_g_per_cm3": 9.09, "volume_Å3_per_atom": 23.69, "magnetic_order": "none", "formation_energy_with_spin_orbit_eV_per_atom": -0.157, "band_gap_with_spin_orbit_eV": 0.0, "states_at_fermi_level_with_spin_orbit_per_eV_per_atom": 0.4, "dimensions_of_bonding": 3, "is_polar": false, "nearest_neighbours_Å": {"Pd–Sn": 2.69, "Au–Sn": 2.74}, "neighbours": {"Pd": "6 Sn (2 at 2.69, 2 at 2.73 and 2 at 2.75 Å) [octahedron, angles 73 to 107°]", "Au": "6 Sn (2 at 2.74, 2 at 2.79 and 2 at 2.93 Å) [octahedron, angles 71 to 109°]", "Sn1": "2 Pd at 2.69 and 2.75 Å, 1 Au at 2.93 Å and 3 Sn (1 at 2.95, 1 at 3.24 and 1 at 3.34 Å)", "Sn2": "1 Pd at 2.73 Å, 2 Au at 2.74 and 2.79 Å and 3 Sn (1 at 2.89, 1 at 3.24 and 1 at 3.34 Å)"}, "lowest_mixture_of_other_formulas": [{"formula": "PdAu2Sn4", "space_group": "C2/m", "share_of_atoms": 0.389, "formation_energy_eV_per_atom": -0.231, "structure_is_from": "Alexandria"}, {"formula": "Pd2AuSn4", "space_group": "R-3m", "share_of_atoms": 0.389, "formation_energy_eV_per_atom": -0.334, "structure_is_by_analogy": true}, {"formula": "Sn", "share_of_atoms": 0.222}], "energy_above_that_mixture_meV_per_atom": 66}, "structure": {"cell": {"a": 5.776, "b": 7.008, "c": 7.027, "beta": 87.92}, "sites": [["Pd", "2a", 0, 0, 0], ["Au", "2d", 0.5, 0, 0.5], ["Sn", "4e", 0.0636, 0.1463, 0.357], ["Sn", "4e", 0.416, 0.6398, 0.3677]], "relaxed_in": "r²SCAN", "before_relaxation": {"source": "a calculated one from the Alexandria database", "space_group": "P2_1/c", "cell": {"a": 6.662, "b": 6.71, "c": 6.684, "beta": 90.64}, "sites": [["Pd", "2a", 0, 0, 0], ["Au", "2d", 0.5, 0, 0.5], ["Sn", "4e", 0.1159, 0.1357, 0.3659], ["Sn", "4e", 0.3619, 0.6249, 0.376]]}}, "notes_on_the_results": {"notes": ["DFT reaches this structure both by itself and after a learned potential has taken the relaxation's first steps. No distortion of lower symmetry was looked for, except any that an order of spins or orbitals brings, so the crystal may be unstable against one.", "The crystal's relaxation moved far from the starting structure.", "Another structure of this formula, one from Alexandria in space group P4/mmm, lies 32 meV per atom below the crystal. That structure has a formation energy of −0.185 eV per atom and 23.9 Å³ per atom, and is listed with 6 atoms in its primitive cell. On its own mesh of k-points, that structure's gap is zero in r²SCAN.", "No lower state came from starting with parallel spins."]}, "run_times": {"relaxation_and_ground_state": ["The learned potential PET-MAD, first guess at the structure, which DFT may not use (12 atoms): 22 s on 4 vCPUs (Intel Xeon).", "r²SCAN single point, 3 runs (12 atoms): from 19 s (120 k-points, light settings) to 24 s (36 k-points, spin-polarised) on 4 vCPUs (Intel Xeon), summing to 67 s.", "r²SCAN single point, 3 runs (12 atoms): from 5 s to 12 s (both of those: 120 k-points, spin-polarised, light settings) on 16 vCPUs, summing to 24 s.", "r²SCAN relaxation, 6 runs (12 atoms): from 7 s (48 k-points, 9 steps) to 51 s (300 k-points, 8 steps) on 16 vCPUs, summing to 2.5 min.", "r²SCAN single point with band energies (12 atoms, 160 k-points, bands at 241 k-points): 32 s on 16 vCPUs (Intel Xeon).", "r²SCAN single point with density of states (12 atoms, 60 k-points, 480-point k-mesh for the density of states): 14 s on 16 vCPUs (Intel Xeon).", "r²SCAN+SOC single point with density of states (12 atoms, 60 k-points, 480-point k-mesh for the density of states): 64 s on 16 vCPUs (Intel Xeon).", "Together these used 81 vCPU-minutes."]}}